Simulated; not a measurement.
{"formula": "C11H12N2OS", "space_group": "P-1", "property": "spin–orbit splittings at the band edges", "method": {"name": "r²SCAN with spin–orbit coupling", "program": "dft", "known_error": "In our tests on 11 semiconductors with no atom heavier than tellurium, r²SCAN's split-off energies were typically 5% under the measured ones (in Carrier and Wei, arXiv:cond-mat/0403409), while its gaps are usually too narrow, and its spin splittings have had only one test against measurement (Sakano et al., arXiv:1205.3005)."}, "notes": ["The bands, and so the gap, were made self-consistent with spin–orbit coupling, with no atom moved.", "The crystal has an inversion, which with time reversal keeps every level twofold, so no band's spins are split.", "Coordinates of k are in the reciprocal axes of the conventional cell.", "The remaining notes are on the crystal's structure and ground state.", "In a crystal of molecules, the gap in r²SCAN+rVV10 was typically 35 to 45% narrower than by G₀W₀ in our tests."], "structure": {"cell": {"a": 5.234, "b": 7.291, "c": 13.442, "alpha": 93.12, "beta": 90.41, "gamma": 106.83}, "sites": [["C", "2i", 0.0525, 0.3512, 0.3073], ["C", "2i", 0.0682, 0.6464, 0.8654], ["C", "2i", 0.0728, 0.2329, 0.6403], ["C", "2i", 0.0867, 0.3091, 0.4672], ["C", "2i", 0.0968, 0.169, 0.8229], ["C", "2i", 0.1216, 0.4103, 0.2114], ["C", "2i", 0.2096, 0.7656, 0.6778], ["C", "2i", 0.2413, 0.2668, 0.7339], ["C", "2i", 0.2777, 0.2144, 0.9156], ["C", "2i", 0.328, 0.7593, 0.8487], ["C", "2i", 0.4013, 0.8204, 0.7543], ["H", "2i", 0.0133, 0.6015, 0.9398], ["H", "2i", 0.0275, 0.0139, 0.8064], ["H", "2i", 0.0811, 0.7837, 0.1641], ["H", "2i", 0.1761, 0.1407, 0.9792], ["H", "2i", 0.3206, 0.4982, 0.197], ["H", "2i", 0.3115, 0.4225, 0.7496], ["H", "2i", 0.3411, 0.3686, 0.9361], ["H", "2i", 0.3955, 0.4099, 0.5706], ["H", "2i", 0.4197, 0.2209, 0.7179], ["H", "2i", 0.3996, 0.0905, 0.2604], ["H", "2i", 0.4572, 0.1689, 0.9033], ["H", "2i", 0.4734, 0.8001, 0.9097], ["O", "2i", 0.1598, 0.8668, 0.3664], ["N", "2i", 0.2017, 0.3255, 0.5603], ["N", "2i", 0.2171, 0.3934, 0.3917], ["S", "2i", 0.2467, 0.8257, 0.5547]], "relaxed_in": "r²SCAN+rVV10", "starting_structure": "a measured one from the Crystallography Open Database"}, "values": {"r²SCAN_gap_without_the_coupling_eV": 3.49, "r²SCAN_gap_with_the_coupling_eV": 3.5, "valence_top_at": "zone-boundary point k = (0.5, 0, 0)", "conduction_bottom_at": "near k = (0.08, 0.21, −0.25)", "valence_spin_splitting_meV": 0, "valence_spin_splitting_coefficient_α_eV_Å": 0, "conduction_spin_splitting_meV": 0, "conduction_spin_splitting_coefficient_α_eV_Å": 0}, "ground_state": {"method": "r²SCAN+rVV10", "program": "dft", "energy_above_hull_meV_per_atom": 149, "magnetic_order": "none"}, "notes_on_the_results": {"notes": ["Without the coupling, neither edge is a threefold level that lies clear of the other bands, so no split-off energy is given."]}, "run_times": {"this_property": ["r²SCAN single point, 2 runs (54 atoms): 6 s (24 k-points) and 17 s (96 k-points) on 16 vCPUs (AMD EPYC).", "r²SCAN single point with band energies, 3 runs (54 atoms, 24 k-points): from 10 s (bands at 31 k-points) to 15 s (bands at 87 k-points) on 16 vCPUs (AMD EPYC), summing to 35 s.", "r²SCAN+SOC single point with band energies (54 atoms, 24 k-points, with a search for the band edges over many further k-points): 29 s on 16 vCPUs (AMD EPYC).", "Together these used 23 vCPU-minutes."]}}